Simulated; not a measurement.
{"formula": "CaZrO3", "space_group": "Cmcm", "property": "lattice thermal conductivity", "of": {"temperature_K": 300}, "method": {"name": "harmonic phonons by finite displacements in r²SCAN", "program": "Our DFT code for the forces and phonopy 4.13 for the interpolation, with our own scripts for the force constants and sums", "known_error": "In our tests of r²SCAN, 11 of 136 crystals with a measured structure had an imaginary mode, and in 7 crystals whose lowest mode was at 20i to 73i cm⁻¹, VASP's lay within 9 cm⁻¹ of it."}, "notes": ["The remaining notes are on the crystal's structure and ground state.", "The gap in r²SCAN is typically 20 to 30% too narrow, by our tests."], "caution": "Some of these results are doubtful; see the notes after them.", "values": {"conductivity_W_per_m_K": null}, "structure": {"cell": {"a": 8.02, "b": 8.078, "c": 8.085}, "sites": [["Ca", "4c", 0, 0.0106, 0.25], ["Ca", "4c", 0, 0.4812, 0.25], ["Zr", "8d", 0.25, 0.25, 0], ["O", "8e", 0.1838, 0, 0], ["O", "8f", 0, 0.3112, 0.5529], ["O", "8g", 0.1878, 0.2582, 0.25]], "relaxed_in": "r²SCAN", "starting_structure": "a guess, made by putting other elements into another crystal's structure, and relaxing or resizing it with learned potentials"}, "ground_state": {"method": "r²SCAN", "program": "our DFT code", "energy_above_hull_meV_per_atom": 35, "magnetic_order": "none"}, "notes_on_the_results": {"notes": ["No conductivity was calculated, since the Boltzmann equation needs every phonon to be real.", "There are imaginary modes at 2 of the 6 wavevectors that were calculated. The lowest calculated mode is 107i cm⁻¹ at Γ. It has 88% of its kinetic energy on O and 12% on Ca. O moves furthest. So the crystal would distort at 0 K, unless zero-point motion prevents it. Heat can make such a structure stable, which harmonic phonons can't show.", "The remaining notes are on the crystal's structure and ground state.", "The crystal lies 35 meV per atom above another structure of this formula, a measured one (COD 1532747) in space group Pnma."]}, "run_times": {"this_property": ["Our DFT code, r²SCAN single point, 23 runs (20 atoms, 32 k-points): 14 to 21 s each on 4 vCPUs (AMD EPYC), summing to 7.6 min.", "Our DFT code, r²SCAN single point, 60 runs (40 atoms, 16 k-points): 9 to 16 s each on 16 vCPUs, summing to 12 min.", "Our DFT code, r²SCAN DFPT permittivity and Born charges with their ground state (20 atoms, 32 k-points, further k-points of its own for the field's response): 23 s on 16 vCPUs (AMD EPYC).", "phonopy, phonon spectrum and thermal properties from given force constants (20 atoms): 9 s on 4 vCPUs (Intel Xeon).", "phonopy, phonon density of states from given force constants (20 atoms): 2 s on 4 vCPUs (Intel Xeon).", "Together these used 3.9 vCPU-hours."]}}